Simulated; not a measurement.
{"title": "On bare α-MoO₃(010), CF₄ hands one F to one Mo atom, while the rest of it bonds to an O atom", "sort": "barrier of a ligand's transfer to an oxide", "process": "A model of a step in thermal atomic layer etching. Materials and reagents are varied systematically, so this pair needn't be a known or workable etch.", "equation": "O* + CF₄ → O–CF₃* + F*", "notation": "A star marks what is bound to the surface. Each gas is the one written molecule, though some would condense or form dimers, as those of Al and Ga do strongly.", "surface": "bare α-MoO₃(010). The reacting atom is one of the top Mo atoms, chosen for its low coordination. It starts with 6 O as neighbours. Only paths that hand the ligand to that atom were searched.", "series": [{"series": "On oxides, CF₄ hands one F to a metal atom, while the rest of it bonds to an O atom", "what_changes": "the surface", "here": "bare α-MoO₃(010)"}, {"series": "On bare α-MoO₃(010), a reagent hands one F to one Mo atom, while the rest of it bonds to an O atom", "what_changes": "the reagent", "here": "CF₄"}, {"series": "On bare α-MoO₃(010), MF₄ hands one F to one Mo atom, while the rest of it bonds to an O atom", "what_changes": "the central atom M", "here": "C"}], "method": {"slab": "The slab was cut from the bulk crystal, with one double layer of octahedra, of which the lower Mo and two in three of their O are held. For this record DFT relaxed all but the 27 held atoms of the slab's 72 (Mo₁₈O₅₄), in a periodic cell of 11.04 by 11.71 Å at 90° (1.29 nm²) that is 22.5 Å high.", "dft": "Plane-wave PAW DFT, with a cutoff of 570 eV (around which the plane waves fade out), the Γ point alone, Gaussian smearing of 0.02 eV and a dipole correction. Each gas is one molecule in a box, at the same cutoff. Structures were converged on r²SCAN+rVV10's own forces, to 0.03 eV/Å unless a doubt says otherwise, by our optimiser, in which a learned potential only chooses the next point. Each energy is then a single point with a search for lower electronic states, magnetic ones included. The values in HSE06-D3(BJ), rev-vdW-DF2, RPBE and ωB97M-V are such single points on r²SCAN+rVV10's structures, and not those methods' own minima or saddles. RPBE has no dispersion term, so can put a state that dispersion binds, as it does a large adsorbed molecule, far too high.", "search": "Paths were searched with the potential PET-MAD (PET-MAD-S 1.6, learned from r²SCAN without spin), with D3(BJ) added. From 32 choices of reacting atoms it relaxed 271 poses with the bonds half made, tried to climb from 35 of them to saddles, and drove the bonds from 20 other starts, and found 17 paths, repeats included. The choices were of these sorts: C goes to a terminal O of the same Mo atom; C goes to a bridging O of the same Mo atom; C goes to a terminal O that isn't bonded to that Mo atom; C goes to a bridging O that isn't bonded to that Mo atom. One of the lowest paths was then tried in DFT. Each saddle has a negative curvature in DFT, and was followed down on both sides. A lower path, or another reaction altogether, may exist. Any barrier between the gas and the path's start wasn't searched for in DFT.", "zero_point_terms": "They are harmonic, from the vibrations of 12 atoms at and around the reacting bonds, with all the others held.", "warnings": "The optimiser's points go through the program's interface for dynamics, which can warn of a trajectory's energy whenever the search jumps to an unrelated structure. A real change of electronic state at a given structure shows against its single point, and is then listed as a doubt."}, "known_errors": ["This sort of step hasn't been checked against measurements on surfaces.", "A search with twice the effort and another seed led DFT to a highest saddle or a product over 0.1 eV lower in 8 of 28 repeated cases (by up to 1.19 eV), and to another sort of outcome in 3. On bare oxides alone, it found a lower one in 4 of 7. A finer k-mesh changed 14 cases' energies by 0.003 eV on average (0.4% of their mean size), and by at most 0.01.", "Molecules and crystals passed our check of the changes between like cases, against measured or tabulated enthalpies, which include the vibrations that these energies lack. r²SCAN+rVV10's mean errors, with their shares of the enthalpies' mean size, were 0.17 eV (5%) for 19 sublimations of halides, 0.10 eV (9%) for 13 gaseous dimers and adducts, 0.31 eV (33%) for 9 gas reactions that each exchange two to four F for Cl (half of it from InF₃ alone) and 0.33 eV (35%) for 4 reactions that form gaseous acetylacetonates. In the first two groups its values mostly lie above the enthalpies. On r²SCAN+rVV10's structures the four shares were 4, 8, 50 and 52% in HSE06-D3(BJ); 11, 10, 39 and 46% in rev-vdW-DF2; 43, 42, 41 and 53% in RPBE; 4, 5, 35 and 24% in ωB97M-V.", "Energies are electronic ones, extrapolated to no smearing, with no zero-point, thermal or entropy terms and no spin–orbit coupling. They hold for this slab and coverage, and the slab's size wasn't varied for this case.", "Products in which the halogen has also taken the site of one of the surface's O weren't sought, so the series leave out the few that turned up. "], "doubts": ["The face's indices are those of the setting Pbnm. The slab is one sheet, which is too thin for a step that removes Mo."], "reacting_bonds": {"site_and_mechanism": "C goes to a terminal O of the same Mo atom", "bonds_to_form": ["F75–Mo55", "C73–O64"], "bonds_to_break": ["C73–F75"], "bonds_free_to_break_or_stay": ["O64–Mo55"]}, "outcome": "One saddle was found on the path.", "values": [{"quantity": "barrier", "definition": "The energy of the saddle less that of the path's start.", "eV": {"r²SCAN+rVV10": 3.08, "HSE06-D3(BJ)": 3.57, "rev-vdW-DF2": 2.96, "RPBE": 3.35, "ωB97M-V": 3.51}, "agreement": "The slab's 4 methods with dispersion span 0.61 eV, or 20% of r²SCAN+rVV10's value.", "zero_point_term_to_add_eV": {"r²SCAN+rVV10": -0.02}}, {"quantity": "saddle's energy from the gas", "definition": "The energy of the saddle less that of the reactants apart. It's negative where the saddle lies below the gas's level.", "eV": {"r²SCAN+rVV10": 2.85, "HSE06-D3(BJ)": 3.46, "rev-vdW-DF2": 2.84, "RPBE": 3.64, "ωB97M-V": 3.3}, "agreement": "The slab's 4 methods with dispersion agree on the sign, and span 0.62 eV, or 22% of r²SCAN+rVV10's value. RPBE, without dispersion, has the same sign as r²SCAN+rVV10.", "zero_point_term_to_add_eV": {"r²SCAN+rVV10": -0.01}}, {"quantity": "reverse barrier", "definition": "The energy of the saddle less that of the path's end.", "eV": {"r²SCAN+rVV10": 2.54, "HSE06-D3(BJ)": 2.75, "rev-vdW-DF2": 2.37, "RPBE": 2.32, "ωB97M-V": 2.72}, "agreement": "The slab's 4 methods with dispersion span 0.38 eV, or 15% of r²SCAN+rVV10's value.", "zero_point_term_to_add_eV": {"r²SCAN+rVV10": -0.04}}, {"quantity": "largest rise", "definition": "Each method's own largest rise from one state to a later one, between the reactants and the products, among the states that it calculated. In r²SCAN+rVV10 it's from the path's start to the saddle.", "eV": {"r²SCAN+rVV10": 3.08, "HSE06-D3(BJ)": 3.57, "rev-vdW-DF2": 2.96, "RPBE": 3.64, "ωB97M-V": 3.51}, "agreement": "The slab's 4 methods with dispersion span 0.61 eV, or 20% of r²SCAN+rVV10's value.", "zero_point_term_to_add_eV": {"r²SCAN+rVV10": -0.02}}, {"quantity": "adsorption energy", "definition": "The energy of the path's start less that of the reactants apart. It's negative where the gas binds, before it reacts. Only places near the reacting sites were searched.", "eV": {"r²SCAN+rVV10": -0.23, "HSE06-D3(BJ)": -0.11, "rev-vdW-DF2": -0.11, "RPBE": 0.29, "ωB97M-V": -0.21}, "agreement": "The slab's 4 methods with dispersion agree on the sign, and span 0.12 eV, or 52% of r²SCAN+rVV10's value. RPBE, without dispersion, has the opposite sign to r²SCAN+rVV10.", "zero_point_term_to_add_eV": {"r²SCAN+rVV10": 0.02}}, {"quantity": "reaction energy", "definition": "The energy of the path's end less that of the reactants apart. It's negative where the step releases energy. The product is the minimum in which this path ends, and may not be the lowest.", "eV": {"r²SCAN+rVV10": 0.31, "HSE06-D3(BJ)": 0.71, "rev-vdW-DF2": 0.47, "RPBE": 1.32, "ωB97M-V": 0.58}, "agreement": "The slab's 4 methods with dispersion agree on the sign, and span 0.40 eV, or 129% of r²SCAN+rVV10's value. RPBE, without dispersion, has the same sign as r²SCAN+rVV10.", "zero_point_term_to_add_eV": {"r²SCAN+rVV10": 0.03}}], "rate_constants": {"about": "log₁₀ of rates in s⁻¹ over one saddle at one site, by harmonic transition-state theory. Each takes its method's energies, and r²SCAN+rVV10's quantum vibrations of the atoms that the zero-point terms cover, with those under 50 cm⁻¹ raised to that. The spread is that of the methods with dispersion. It isn't the whole error, since tunnelling, other paths, anharmonic motion and the other atoms' entropy are left out. None is given where a barrier is too low for the theory, or from a molecule that the method binds by under 3kT. They haven't been checked against measurements, and aren't rates of growth or etching.", "tables": [{"of": "From the gas over the saddle. It's for a free site and an ideal gas at 1 Torr, and holds while adsorbed molecules mostly desorb again. None is given where they would mostly fill the site.", "rates": [{"celsius": 150, "log10_per_second": {"r²SCAN+rVV10": -32.4, "HSE06-D3(BJ)": -39.7, "rev-vdW-DF2": -32.4, "RPBE": -41.8, "ωB97M-V": -37.8}, "spread_in_decades": 7.3}, {"celsius": 250, "log10_per_second": {"r²SCAN+rVV10": -25.8, "HSE06-D3(BJ)": -31.6, "rev-vdW-DF2": -25.8, "RPBE": -33.4, "ωB97M-V": -30.1}, "spread_in_decades": 5.8}, {"celsius": 350, "log10_per_second": {"r²SCAN+rVV10": -21.3, "HSE06-D3(BJ)": -26.2, "rev-vdW-DF2": -21.2, "RPBE": -27.6, "ωB97M-V": -24.9}, "spread_in_decades": 5.0}]}, {"of": "From the path's start over the saddle. The molecule can desorb instead, so this doesn't rank gases by how readily they react.", "rates": [{"celsius": 150, "log10_per_second": {"r²SCAN+rVV10": -24.5, "HSE06-D3(BJ)": null, "rev-vdW-DF2": null, "RPBE": null, "ωB97M-V": -29.6}}, {"celsius": 250, "log10_per_second": {"r²SCAN+rVV10": -17.6, "HSE06-D3(BJ)": null, "rev-vdW-DF2": null, "RPBE": null, "ωB97M-V": -21.7}}, {"celsius": 350, "log10_per_second": {"r²SCAN+rVV10": -12.8, "HSE06-D3(BJ)": null, "rev-vdW-DF2": null, "RPBE": null, "ωB97M-V": -16.3}}]}, {"of": "Backwards from the path's end over the saddle.", "rates": [{"celsius": 150, "log10_per_second": {"r²SCAN+rVV10": -16.9, "HSE06-D3(BJ)": -19.4, "rev-vdW-DF2": -14.9, "RPBE": -14.3, "ωB97M-V": -19.1}, "spread_in_decades": 4.5}, {"celsius": 250, "log10_per_second": {"r²SCAN+rVV10": -11.1, "HSE06-D3(BJ)": -13.1, "rev-vdW-DF2": -9.5, "RPBE": -9.0, "ωB97M-V": -12.9}, "spread_in_decades": 3.6}, {"celsius": 350, "log10_per_second": {"r²SCAN+rVV10": -7.2, "HSE06-D3(BJ)": -8.9, "rev-vdW-DF2": -5.9, "RPBE": -5.4, "ωB97M-V": -8.7}, "spread_in_decades": 3.0}]}]}, "notes": ["A separate search over sites and conformers found no product of this equation alone that lies more than 0.05 eV below this path's.", "HSE06-D3(BJ)'s values are less sure, since the program warned of the surface before the step, the path's start, the saddle and the path's end (dispersion reference change).", "D3's coefficients for Mo switch near these structures, by a step of about 0.15 eV for each such atom, so HSE06-D3(BJ)'s values, and any that build on them, are less sure."], "states": {"about": "All of these are r²SCAN+rVV10's, unless a key names another method. An atom's number is its place in the cell, and a bonded neighbour is any atom within about 1.3 times the sum of the covalent radii, which at a saddle can be a mere contact. Energies count from the surface before the step, with any arriving gas far away. An imaginary wavenumber is from DFT's curvature along a direction that the optimiser's model gave, so its size is a lower limit. Stiff vibrations are the harmonic ones above 1300 cm⁻¹, of the atoms around the reacting bonds alone. A slab's gap and edges are those of the whole thin slab at its k-points, surface states and underside included, so they aren't the material's own. Where a molecule has no bound empty level, its LUMO is a state of its box. The dipole is the whole cell's, and is positive where its positive end is on top.", "in_order": [{"state": "the surface before the step", "is": "a minimum", "lengths_Å": {"O64–Mo55": 1.67}, "bonded_neighbours_Å": {"Mo55": "O64 1.67, O46 1.75, O37 1.93, O43 1.94, O48 2.18, O28 2.40", "O64": "Mo55 1.67"}, "bader_charges_e": {"Mo55": 2.8, "O64": -0.71}, "gap_eV": {"r²SCAN+rVV10": 2.68, "HSE06-D3(BJ)": 3.66}, "band_edges_from_the_vacuum_eV": {"r²SCAN+rVV10": {"highest_filled": -9.24, "lowest_empty": -6.57}, "HSE06-D3(BJ)": {"highest_filled": -9.99, "lowest_empty": -6.33}}, "dipole_e_Å": 0.03}, {"state": "the arriving gas", "is": "a molecule of CF₄", "lengths_Å": {"C73–F75": 1.32}, "bonded_neighbours_Å": {"C73": "F77 1.32, F76 1.32, F75 1.32, F74 1.32", "F75": "C73 1.32"}, "bader_charges_e": {"C73": 2.66, "F75": -0.66}, "homo_lumo_gap_eV": {"r²SCAN+rVV10": 10.79, "HSE06-D3(BJ)": 11.87}}, {"state": "the path's start", "is": "a minimum", "energy_eV": -0.23, "lengths_Å": {"F75–Mo55": 3.5, "C73–O64": 3.31, "C73–F75": 1.34, "O64–Mo55": 1.67}, "bonded_neighbours_Å": {"Mo55": "O64 1.67, O46 1.75, O37 1.93, O43 1.93, O48 2.19, O28 2.39", "O64": "Mo55 1.67", "C73": "F74 1.32, F76 1.32, F77 1.32, F75 1.34", "F75": "C73 1.34"}, "bader_charges_e": {"Mo55": 2.8, "O64": -0.71, "C73": 2.66, "F75": -0.68, "sum over the atoms from the gas": -0.01}, "gap_eV": {"r²SCAN+rVV10": 2.68, "HSE06-D3(BJ)": 3.66}, "dipole_e_Å": 0.08}, {"state": "the saddle", "is": "a saddle", "energy_eV": 2.85, "lengths_Å": {"F75–Mo55": 2.07, "C73–O64": 2.22, "C73–F75": 2.18, "O64–Mo55": 1.73}, "angles_deg": {"C73–F75–Mo55": 105, "O64–Mo55–F75": 74, "F75–C73–O64": 63, "Mo55–O64–C73": 118}, "imaginary_wavenumber_per_cm": 320, "stiff_vibrations_per_cm": [1425, 1498], "bonded_neighbours_Å": {"Mo55": "O64 1.73, O46 1.73, O37 1.94, O43 2.07, O48 2.20, O28 2.44, F75 2.07", "O64": "Mo55 1.73", "C73": "F77 1.26, F76 1.27, F74 1.27", "F75": "Mo55 2.07"}, "bader_charges_e": {"Mo55": 2.84, "O64": -0.8, "C73": 2.58, "F75": -0.66, "sum over the atoms from the gas": 0.03}, "gap_eV": {"r²SCAN+rVV10": 2.49, "HSE06-D3(BJ)": 3.48}, "dipole_e_Å": 0.92}, {"state": "the path's end", "is": "a minimum", "energy_eV": 0.31, "lengths_Å": {"F75–Mo55": 1.88, "C73–O64": 1.36, "C73–F75": 2.62, "O64–Mo55": 1.93}, "bonded_neighbours_Å": {"Mo55": "O46 1.71, O37 1.92, O64 1.93, O43 2.07, O48 2.13, O28 2.42, F75 1.88", "O64": "C73 1.36, Mo55 1.93", "C73": "F76 1.33, F74 1.33, F77 1.34, O64 1.36", "F75": "Mo55 1.88"}, "bader_charges_e": {"Mo55": 2.92, "O64": -1.08, "C73": 2.55, "F75": -0.59, "sum over the atoms from the gas": -0.02}, "gap_eV": {"r²SCAN+rVV10": 2.61, "HSE06-D3(BJ)": 3.6}, "dipole_e_Å": -0.04}]}, "structures": {"about": "Positions in Å of the reacting groups and the atoms that hold them, with the vacuum along +z. The minima and saddles are r²SCAN+rVV10's. The slab is periodic in its plane, so two bonded atoms may be printed a cell apart.", "the path's start": "O28 0.92 0.00 8.19; O37 2.75 -0.01 10.05; O43 -0.93 -0.01 10.03; O46 0.91 2.02 10.36; O48 0.91 -1.89 10.29; Mo55 0.91 0.27 10.56; O64 0.88 0.06 12.21; C73 2.45 2.17 14.23; F74 1.15 2.06 14.41; F75 2.72 2.12 12.92; F76 2.87 3.32 14.71; F77 3.07 1.17 14.83", "the saddle": "O28 0.92 0.00 8.20; O37 2.79 -0.09 9.98; O43 -0.93 0.00 9.96; O46 0.79 1.99 10.17; O48 0.91 -1.84 10.32; Mo55 1.01 0.33 10.62; O64 0.39 0.04 12.20; C73 1.48 0.94 13.91; F74 0.30 0.98 14.38; F75 2.37 1.17 11.94; F76 2.10 2.04 14.06; F77 2.13 -0.13 14.08", "the path's end": "O28 0.92 0.00 8.24; O37 2.77 -0.05 9.94; O43 -0.93 0.00 9.97; O46 0.80 1.91 10.23; O48 0.94 -1.84 10.33; Mo55 1.01 0.27 10.64; O64 -0.02 -0.16 12.21; C73 0.32 -0.40 13.50; F74 -0.70 -1.04 14.08; F75 2.15 0.78 12.05; F76 0.54 0.73 14.17; F77 1.40 -1.18 13.60"}, "run_times": ["search for a molecule's low forms with the learned potential OrbMol-v2 (5 atoms): 15 s on 8 vCPUs (AMD EPYC).", "search for the step's paths with the learned potential PET-MAD and D3(BJ) (77 atoms): 3,419 s on 16 vCPUs (AMD EPYC).", "r²SCAN+rVV10 relaxation, with the learned potential PET-MAD choosing the steps, 10 runs (72 to 77 atoms): 46 to 784 s each on 16 vCPUs (AMD EPYC, Intel Xeon).", "r²SCAN+rVV10 single point, with a search for lower electronic states, 13 runs (72 to 77 atoms): 52 to 355 s each on 16 vCPUs (AMD EPYC, Intel Xeon).", "r²SCAN+rVV10 relaxation of a molecule in the DFT code, with the learned potential PET-MAD choosing the steps (5 atoms): 14 s on 8 vCPUs (AMD EPYC).", "r²SCAN+rVV10 single point of a molecule in the DFT code, with a search for lower electronic states (5 atoms): 13 s on 8 vCPUs (AMD EPYC).", "r²SCAN+rVV10 search for saddles and their ends in the DFT code, with the learned potential PET-MAD choosing the steps (77 atoms): 1,034 s on 16 vCPUs (AMD EPYC).", "search for the lowest product with the learned potential PET-MAD and D3(BJ) (77 atoms): 655 s on 16 vCPUs (AMD EPYC).", "rev-vdW-DF2 single point of a molecule in the DFT code, with a search for lower electronic states (5 atoms): 12 s on 8 vCPUs (AMD EPYC).", "RPBE single point of a molecule in the DFT code, with a search for lower electronic states (5 atoms): 7 s on 8 vCPUs (AMD EPYC).", "HSE06-D3(BJ) single point of a molecule in the DFT code, with a search for lower electronic states (5 atoms): 15 s on 8 vCPUs (AMD EPYC).", "ωB97M-V single point of a molecule in the DFT code, with a search for lower electronic states (5 atoms): 33 s on 8 vCPUs (AMD EPYC).", "rev-vdW-DF2 single point, with a search for lower electronic states (72 atoms): 43 s on 16 vCPUs (AMD EPYC).", "RPBE single point, with a search for lower electronic states (72 atoms): 26 s on 16 vCPUs (AMD EPYC).", "HSE06-D3(BJ) single point, with a search for lower electronic states (72 atoms): 15 s on one H200.", "ωB97M-V single point, with a search for lower electronic states (72 atoms): 29 s on one H100.", "rev-vdW-DF2 single points on 3 structures in the DFT code, with a search for lower electronic states (77 atoms): 84 s on 16 vCPUs (AMD EPYC).", "RPBE single points on 3 structures in the DFT code, with a search for lower electronic states (77 atoms): 77 s on 16 vCPUs (AMD EPYC).", "HSE06-D3(BJ) single points on 3 structures in the DFT code, with a search for lower electronic states (77 atoms): 873 s on 16 vCPUs (Intel Xeon).", "ωB97M-V single points on 3 structures in the DFT code, with a search for lower electronic states (77 atoms): 3,935 s on 16 vCPUs (Intel Xeon).", "r²SCAN+rVV10 force constants by finite differences in the DFT code, 4 runs (72 to 77 atoms): 285 to 464 s each on 16 vCPUs (AMD EPYC).", "r²SCAN+rVV10 force constants by finite differences in the DFT code (5 atoms): 62 s on 8 vCPUs (AMD EPYC)."]}